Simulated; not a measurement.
{"property": "adsorption energy", "adsorbate": "Cl2", "adsorbate_name": "chlorine", "adsorbate_formula": "Cl2", "surface": "bare monoclinic ZrO₂(-111)", "series": ["Adsorption of the halogens on bare monoclinic ZrO₂(-111), changing the halogen", "Adsorption of chlorinating gases on bare monoclinic ZrO₂(-111), changing the gas", "Adsorption of Cl2 on bare oxides, changing the oxide", "Adsorption of Cl2 on monoclinic ZrO₂(-111), changing how the surface is ended"], "definition": "The energy of the slab with one adsorbate, less those of the relaxed clean slab and the free adsorbate, so that a negative one means binding. It has no zero-point, thermal or spin–orbit term.", "method": "Plane-wave PAW DFT, with a dipole correction and Gaussian smearing of 0.01 eV, extrapolated to none. r²SCAN+rVV10 relaxed the slabs at a cutoff of 570 eV with the Γ point. rev-vdW-DF2, RPBE-D3, HSE06-D3 and ωB97M-V are self-consistent single points on those structures, at 510 eV (570 for ωB97M-V). D3 is the dftd3 library's, with zero damping for RPBE and Becke–Johnson damping for HSE06. The free adsorbate is in a box, at Γ. The DFT code's cutoffs are the middle of a smooth edge, and its single points have its search for lower electronic states. The slab's runs have no spin, and that with the adsorbate was tested for a magnetic state.", "slab": "The slab was cut from the bulk crystal, with 3 trilayers, of which the lowest is held. Its back is bare and relaxed. Its cell has 72 O and 36 Zr, and one adsorbate on one side, which is 0.75 per nm².", "search": "The learned potential PET-MAD with D3 proposed poses from 80 starts and 24 further moves, and a second search proposed other sites for a product. DFT took a few steps in 12 trials, and went on to relax 6. The search was for the whole molecule, and didn't look for its reactions, whose products may lie much lower. Starts were put in contact, so a barrier may lie between the gas and a structure here.", "known_errors": "Against 25 measured energies of small molecules on bare MgO, TiO₂ and ZnO, r²SCAN+rVV10 passed our check. It missed them by 0.12 eV on average (20% of their mean), always binding too strongly, and changes between like cases by 0.08 eV (23%). The other methods' errors in the energies were 9% in rev-vdW-DF2, 17% in RPBE-D3, 24% in HSE06-D3 and 19% in ωB97M-V. None of those adsorbates had Cl, so this case counts as unchecked. In 76 adsorptions of molecules on silicon and, less often, its oxide and nitride, mostly weak ones, the mean differences from our values corrected to CCSD(T) were 8% (0.05 eV) for r²SCAN+rVV10, 10% for rev-vdW-DF2, 12% for ωB97M-V, 15% for RPBE-D3 and 17% for HSE06-D3. In 70 random cases, two searches that were at least as thorough as this one differed by over 0.05 eV in five (by up to 1.2 eV, or about 50%), and in a sixth only one of them found a minimum with the molecule whole. So a lower structure is missed in a few per cent or more. In 25 cases, 1.3 to 2 times the area moved the energy by 0.02 eV on average (1%), and 0.19 at most. In 27 cases on nine crystalline faces, a slab half as thick again moved it by 0.01 eV on average (1%) and 0.08 at most, but on rutile TiO₂(110) the thickness moved it by up to 0.3 eV (12%).", "adsorption_energy_eV": {"r²SCAN+rVV10": -0.74, "rev-vdW-DF2": -0.66, "RPBE-D3": -0.54, "HSE06-D3": -0.68, "ωB97M-V": -0.48}, "agreement": "The 5 functionals agree on the sign. They span 0.26 eV, or 35% of r²SCAN+rVV10's value.", "lower_product_from_another_start": {"about": "So in r²SCAN+rVV10 the whole adsorbate is at best metastable. The barrier to this wasn't calculated and may be high, and other products may lie lower.", "binding": "It is split into Cl (bonded to the surface's O) and Cl (bonded to the surface's Zr). Within the adsorbate 1 Cl–Cl bond opened.", "energy_from_the_same_zero_eV": {"r²SCAN+rVV10": -1.52, "rev-vdW-DF2": -1.22, "RPBE-D3": -0.98, "HSE06-D3": -1.53, "ωB97M-V": -1.56}}, "log10_of_the_desorption_rate_per_s": {"about": "Only an estimate, which takes the binding energy for the barrier. Its prefactor of 1e15 per second is assumed, and could be off by two or three powers of ten. Each 0.1 eV of error in the energy is about another, and r²SCAN+rVV10 mostly binds too strongly, so the true rate is probably higher, and may lie outside the range. A reaction may come first.", "150 °C": {"r²SCAN+rVV10": 6, "range_over_the_functionals": [6, 9]}, "300 °C": {"r²SCAN+rVV10": 8, "range_over_the_functionals": [8, 11]}}, "in_r²SCAN+rVV10": {"geometry": {"about": "A bond here is a distance within 0.4 Å of the sum of two covalent radii, or 0.3 Å with H.", "binding": "1 of its Cl is bonded to 1 Zr of the surface.", "bonds_to_the_surface": {"adsorbate Cl to surface Zr (which had bonds to 6 O)": {"ang": [2.68], "bond_index_ICOBI": [0.3]}}, "height_of_its_lowest_Cl_over_the_outermost_O_ang": 1.22, "its_most_changed_bonds_free_and_adsorbed_ang": {"Cl–Cl": [[1.99, 2.071]]}, "largest_move_in_the_slab_but_for_H_ang": {"O": 0.11}, "shortest_distance_to_its_periodic_images_ang": 10.37}, "parts_of_the_energy_eV": {"straining_the_slab": 0.09, "straining_the_adsorbate": 0.06, "joining_the_two_in_those_shapes": -0.89}, "rVV10's_term_within_the_whole_eV": -0.24, "bader_charges_e": {"net_on_the_adsorbate's_atoms": -0.13, "at_its_closest_bonds_before_and_after": {"adsorbate Cl": [0.0, -0.04], "surface Zr (which had bonds to 6 O)": [2.65, 2.64]}}, "dipole_of_the_free_adsorbate_debye": 0.0, "shift_of_the_vacuum_level_on_adsorption_eV": 0.01, "vibrations": {"about": "Harmonic and unscaled. The slab is fixed but for atoms bonded to the adsorbate (unless 6.5 or more times as heavy as their partner), so some modes are partly the slab's. The zero-point change is with all of it fixed. The adsorbed list has only modes with over 12% of their kinetic energy on the adsorbate. Modes against the surface are rough, and those under 100 cm⁻¹ aren't listed.", "free_per_cm": [554], "adsorbed_per_cm": [411, 265, 197, 138, 106], "change_of_zero_point_energy_on_adsorption_eV": 0.02}, "other_relaxed_structures": [{"binding": "1 of its Cl is bonded to 1 Zr of the surface.", "closest_bonds": ["adsorbate Cl to surface Zr (which had bonds to 6 O), 2.73 Å"], "energy_from_the_same_zero_eV": -0.64}, {"binding": "Its Cl is near enough to the surface's Zr for a long or partial bond.", "closest_bonds": ["adsorbate Cl to surface Zr (which had bonds to 6 O), 3.17 Å"], "energy_from_the_same_zero_eV": -0.56}], "structure": {"about": "In Å, from the slab's nearest atom, with z along the outward normal.", "cell_ang": [[11.97, 0.0, 0.0], [-4.981, 11.115, 0.0], [0.0, 0.0, 26.0]], "adsorbate": ["Cl -1.54 0.65 1.72", "Cl -3.21 1.32 2.74"], "nearest_atoms_of_the_slab": ["O 0.00 0.00 0.00", "Zr -1.95 0.44 -0.92", "O -3.88 -0.10 -0.50", "O -3.10 2.25 -0.74", "Zr 1.19 1.95 -0.39", "O -0.70 1.99 -1.62", "O -1.49 -1.57 -1.43", "Zr -5.11 1.67 -0.66", "O 0.02 3.83 0.05", "O -2.96 4.72 0.50"]}}, "orbital_levels_from_the_vacuum_eV": {"about": "A thin slab's edges differ from a thick crystal's, and may be those of either face. An empty level within 1.2 eV of the vacuum is left out.", "r²SCAN+rVV10": {"clean_slab_over_the_whole_zone": {"highest_filled": -6.85, "lowest_empty": -2.74}, "free_adsorbate": {"highest_filled": -7.58, "lowest_empty": -4.12}, "with_the_adsorbate_on_the_mesh": {"highest_filled": -6.9, "lowest_empty": -4.5, "shares_of_those_on_the_adsorbate": [0.0, 0.86]}}, "HSE06": {"clean_slab_over_the_whole_zone": {"highest_filled": -7.54, "lowest_empty": -2.34}, "free_adsorbate": {"highest_filled": -8.32, "lowest_empty": -3.57}, "with_the_adsorbate_on_the_mesh": {"highest_filled": -7.54, "lowest_empty": -4.02, "shares_of_those_on_the_adsorbate": [0.0, 0.87]}}}, "runs_below": "They are those on the slab with its adsorbate, and any that ran out of memory. The references' had like inputs, and are left out with their warnings. The first steps were stopped after six on purpose, which the DFT code can call a failure.", "run_times": ["search for poses with the learned potential PET-MAD-S 1.6.0 and D3 (110 atoms): 773 s on 16 vCPUs (AMD EPYC).", "r²SCAN+rVV10 first steps from several poses in the DFT code, 4 runs (110 atoms): 175 to 421 s each on 8 vCPUs (AMD EPYC).", "r²SCAN+rVV10 relaxation, 6 runs (110 atoms): 44 to 281 s each on 8 vCPUs (AMD EPYC).", "relaxations with a learned potential, and not DFT (110 atoms): 21 s on one shared H100.", "r²SCAN+rVV10 forces at displaced structures, for vibrations, in the DFT code (110 atoms): 382 s on 8 vCPUs (AMD EPYC).", "r²SCAN+rVV10 single point, 4 runs (110 atoms): 191 to 286 s each on 8 vCPUs (AMD EPYC, Intel Xeon).", "rev-vdW-DF2 and RPBE single points, 2 runs (110 atoms): 67 to 87 s each on 8 vCPUs (AMD EPYC, Intel Xeon).", "HSE06 single point, 2 runs (110 atoms): 13 to 14 s each on one H200.", "ωB97M-V single point, 2 runs (110 atoms): 27 to 29 s each on one H200."]}